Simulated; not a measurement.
{"formula": "La4Al3Si", "space_group": "Pmm2", "property": "Bader charges", "method": {"name": "r²SCAN, with Bader's analysis of the density", "program": "our DFT code", "known_error": "In our tests on over 100 crystals, our DFT code's and VASP's mean charges of an element differed by 0.01 e in the median, and by about 0.3 e at most, in perchlorates, where our DFT code's match a calculation with all the electrons."}, "notes": ["Sites are numbered by element in the order of the structure's list, and are given only where an element's atoms differ by 0.05 e or more.", "A Bader charge is not an oxidation state: in a salt it's usually smaller, and in an alloy it also counts how the atoms share the space.", "Our own script averages the atoms' charges, and gives any maximum of the density on a bond between two like atoms of a non-metal or metalloid to those atoms.", "Electrons between the atoms, as in an electride, count as an atom's unless the density has a maximum there.", "The remaining notes are on the crystal's structure and ground state.", "r²SCAN can give a metal moments that are too large, or that the real one lacks, and can choose the wrong order."], "structure": {"cell": {"a": 4.249, "b": 4.643, "c": 11.692}, "sites": [["La", "1a", 0, 0, 0], ["La", "1b", 0, 0.5, 0.4991], ["La", "1c", 0.5, 0, 0.278], ["La", "1d", 0.5, 0.5, 0.7889], ["Al", "1a", 0, 0, 0.709], ["Al", "1b", 0, 0.5, 0.2012], ["Al", "1c", 0.5, 0, 0.5755], ["Si", "1d", 0.5, 0.5, 0.0737]], "relaxed_in": "r²SCAN", "starting_structure": "a calculated one from the Alexandria database"}, "values": {"mean_charges_e": {"La": 1.2, "Al": -0.88, "Si": -2.16}, "charges_of_unlike_sites_e": {"La1": 1.25, "La2": 1.16, "La3": 1.2, "La4": 1.17, "Al1": -1.17, "Al2": -0.27, "Al3": -1.19}, "mean_basin_volumes_Å3": {"La": 27.5, "Al": 28.7, "Si": 34.3}}, "ground_state": {"method": "r²SCAN", "program": "our DFT code", "energy_above_hull_meV_per_atom": 33, "magnetic_order": "antiferromagnetic"}, "run_times": {"this_property": ["Our DFT code, r²SCAN single point with Bader charges (16 atoms, 216 k-points, spin-polarised): 1.9 min on 16 vCPUs (AMD EPYC)."]}}